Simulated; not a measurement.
{"formula": "Ba2Pd4Bi3Sb", "space_group": "P-4m2", "property": "plasma frequency and Fermi velocity", "method": {"name": "r²SCAN+rVV10", "program": "The DFT code and BoltzTraP2 26.3.1", "known_error": "In our tests on 28 metals, its plasma frequencies missed the measured ones by 13% in the median and were mostly too high, most of all in the magnets Fe and FeSn, at 1.7 and 2.6 times the measured."}, "notes": ["BoltzTraP2 interpolated the bands from 1350 irreducible k-points. The sums over the Fermi surface are at 300 K, without spin–orbit coupling. The plasma frequency is Drude's, unscreened. All electrons are taken to have one mean free path λ, which isn't calculated. Correlations that make electrons heavier are left out."], "structure": {"cell": {"a": 4.869, "c": 10.806}, "sites": [["Ba", "2g", 0, 0.5, 0.2448], ["Pd", "1a", 0, 0, 0], ["Pd", "1b", 0.5, 0.5, 0], ["Pd", "2g", 0, 0.5, 0.6191], ["Bi", "1c", 0.5, 0.5, 0.5], ["Bi", "2g", 0, 0.5, 0.876], ["Sb", "1d", 0, 0, 0.5]], "relaxed_in": "r²SCAN+rVV10", "starting_structure": "a calculated one from the Alexandria database"}, "values": {"plasma_frequency_eV": 3.72, "rms_fermi_velocity_1e5_m_per_s": 5.06, "resistivity_times_mean_free_path_1e-16_ohm_m2": 20.0, "lowest_plasma_frequency_eV": 1.67, "highest_plasma_frequency_eV": 4.4, "resistivity_times_mean_free_path_along_best_axis_1e-16_ohm_m2": 14.8, "resistivity_times_mean_free_path_along_worst_axis_1e-16_ohm_m2": 68.2}, "ground_state": {"method": "r²SCAN+rVV10", "program": "dft", "energy_above_hull_meV_per_atom": 22, "magnetic_order": "none"}, "notes_on_the_results": {"notes": ["The plasma frequency is 4.40 eV in the ab plane and 1.67 along c, with a root mean square of 3.72. On their own k-mesh, these sums have 0.53 states per eV and atom at the Fermi level.", "The resistivity times λ is 14.8 × 10⁻¹⁶ Ω m² in the ab plane and 68.2 along c, with a harmonic mean of 20.0."]}, "run_times": {"this_property": ["r²SCAN+rVV10 single point with band energies, 10 runs (10 atoms, 192 k-points): from 10 s (bands at 40 k-points) to 38 s (bands at 544 k-points) on 16 vCPUs (AMD EPYC), summing to 5.0 min.", "BoltzTraP2, band interpolation and Boltzmann transport, 5 runs (10 atoms, 5 bands): from 3 s (40 irreducible k-points) to 17 s (1,350 irreducible k-points) on 4 vCPUs (AMD EPYC), summing to 36 s.", "Together these used 82 vCPU-minutes."]}}